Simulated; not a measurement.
{"formula": "PtC10N2H8Cl4", "space_group": "P-1", "property": "refractive index and optical absorption", "method": {"name": "r²SCAN+rVV10 by independent particles, moved to HSE06's gap, without excitons, local fields, phonons or spin–orbit coupling", "program": "dft", "known_error": "In our tests on three crystals of molecules or rare-gas atoms the refractive index was 6 to 9% too high, partly because their relaxed cells are denser than the measured ones."}, "notes": ["If p, d or f levels of Pt form a band edge, spin–orbit coupling mixes them, which can brighten a weak or forbidden transition, though not one that parity forbids, and can shrink the spread between polarisations.", "If this gap lies between the filled and the empty d levels of Pt, excitations within that shell can absorb light far below it.", "The onsets rest on HSE06's gap, which is too narrow in such crystals, and leave out excitons, which lower a real edge and so take back much of that error, or reverse it. In our two tests, that gap lay 0.3 and 0.4 eV above the measured edge of absorption.", "Coordinates of k are in the reciprocal axes of the conventional cell.", "The remaining notes are on the crystal's structure and ground state.", "In a crystal of molecules, the gap in r²SCAN+rVV10 was typically 35 to 45% narrower than by G₀W₀ in our tests.", "With spin–orbit coupling a gap in r²SCAN+rVV10 is usually too narrow, so it needn't be nearer the real one than the gap without."], "caution": "Some of these results are doubtful; see the notes after them.", "structure": {"cell": {"a": 5.307, "b": 6.919, "c": 9.324, "alpha": 74.9, "beta": 85.07, "gamma": 83.18}, "sites": [["N", "2i", 0.2635, 0.9063, 0.8579], ["H", "2i", 0.0804, 0.6552, 0.865], ["H", "2i", 0.204, 0.9533, 0.3433], ["H", "2i", 0.3783, 0.5402, 0.6784], ["H", "2i", 0.4752, 0.1454, 0.8396], ["Pt", "1a", 0, 0, 0], ["C", "2i", 0.2391, 0.7386, 0.8147], ["C", "2i", 0.3601, 0.0436, 0.301], ["C", "2i", 0.3912, 0.2129, 0.3483], ["C", "2i", 0.407, 0.6745, 0.7111], ["C", "2i", 0.4619, 0.012, 0.802], ["Cl", "2i", 0.0611, 0.6908, 0.168], ["Cl", "2i", 0.1828, 0.2821, 0.4823]], "relaxed_in": "r²SCAN+rVV10", "starting_structure": "a measured one from the Crystallography Open Database"}, "values": {"refractive_index_at_long_wavelengths": 1.85, "electronic_permittivity": 3.44, "refractive_index_at_589_nm": 1.91, "refractive_index_at_589_nm_by_polarisation": {"at 48° from c": 1.68, "at 25° from b": 1.91, "at 43° from c": 2.12}, "birefringence_at_long_wavelengths": 0.384, "birefringence_at_589_nm": 0.438, "abbe_number": 19, "onset_of_direct_absorption_at_1_per_μm_eV": 3.95, "onset_above_band_gap_eV": 0.29, "onset_of_direct_absorption_at_10_per_μm_eV": 4.06, "direct_absorption_at_589_nm_per_μm": 0, "efficiency_of_an_ideal_solar_cell_0.5_μm_thick_by_direct_absorption_percent": 0.3}, "ground_state": {"method": "r²SCAN+rVV10", "program": "dft", "energy_above_hull_meV_per_atom": 276, "magnetic_order": "none"}, "notes_on_the_results": {"notes": ["Every transition is moved up by 1.03 eV, which makes the least direct gap 3.67 eV, as in HSE06. That is also its band gap, to within 0.02 eV.", "The transition across r²SCAN+rVV10's least direct gap, at the zone-boundary point k = (0, 0.5, 0.5), is weak: its Kane energy 2|p|²/m is 0.05 eV, as a mean over polarisations. The first transition at that point whose mean Kane energy is 1 eV or more lies 2.29 eV higher.", "Some polarisation reaches 1 per μm at 3.68 eV, and at 3.98 eV all of them do, a spread of 0.31 eV. The first polarisation lies at 55° from c and the last along b, 64° apart. In between, the strongest absorption falls back to 2.0 per μm, at 3.98 eV.", "Up to 11 eV, the mean ε₂, smoothed by 0.1 eV, has 6 peaks, of which the lowest in energy and the most prominent are 2.4 at 4.2 eV, 2.7 at 4.8 eV, 4.5 at 6.0 eV and 4.4 at 7.0 eV.", "Spin–orbit coupling, which is left out, narrows the least direct gap by 0.24 eV, and may move the onsets by as much."]}, "run_times": {"this_property": ["HSE06 single point with band energies (25 atoms, 32 k-points, bands at 4 k-points): 20 s on 16 vCPUs (Intel Xeon).", "r²SCAN+rVV10 single point with independent-particle optics (25 atoms, 60 k-points, 30-point k-mesh for the optics, 129 bands, k·p interpolation between the k-points): 21 s on 16 vCPUs (Intel Xeon).", "r²SCAN+rVV10 single point with independent-particle optics (25 atoms, 60 k-points, 1 k-point for the optics, 44 empty bands): 13 s on 16 vCPUs (AMD EPYC).", "Together these used 14 vCPU-minutes."]}}